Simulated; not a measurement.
{"formula": "HgCd3Se4", "space_group": "P-43m", "property": "large polarons", "method": {"name": "r²SCAN+rVV10, by Fröhlich's model and Feynman's solution of it, from the band masses, the Born charges and the vibrations at Γ, with the response to a field in r²SCAN", "program": "dft", "known_error": "In our tests on six simple semiconductors and halides, the electrons' coupling lay within 20% of the value that follows from measurements in five (listed by Devreese, arXiv:cond-mat/0004497) and was half of it in CuCl (whose measured phonon we took from memory), and holes, edges of d or f bands and compounds of Pb, Bi or Po weren't tested."}, "notes": ["Spin–orbit coupling is left out. Where the edge is made of the p, d or f levels of Hg or Se, it can change a mass severalfold, and the other values change with the mass.", "Masses are in electron masses, at the polar phonons' energy from each band edge, and α is the Fröhlich coupling. The model leaves out short-range forces, which can trap a carrier whatever its α.", "The remaining notes are on the crystal's structure and ground state.", "Without spin–orbit coupling, a narrow gap in r²SCAN+rVV10 of a compound of Sb, Te, Hg or Tl can be too wide as well as too narrow.", "With spin–orbit coupling a gap in r²SCAN+rVV10 is usually too narrow, so it needn't be nearer the real one than the gap without."], "caution": "Some of these results are doubtful; see the notes after them.", "values": {"electron_frohlich_coupling": null, "electron_polaron_binding_meV": null, "electron_polaron_mass_m_e": null, "hole_frohlich_coupling": null, "hole_polaron_binding_meV": null, "hole_polaron_mass_m_e": null, "mean_longitudinal_polar_phonon_meV": null}, "structure": {"cell": {"a": 6.112}, "sites": [["Hg", "1a", 0, 0, 0], ["Cd", "3c", 0, 0.5, 0.5], ["Se", "4e", 0.2516, 0.2516, 0.2516]], "relaxed_in": "r²SCAN+rVV10", "starting_structure": "a calculated one from the Alexandria database"}, "ground_state": {"method": "r²SCAN+rVV10", "program": "dft", "energy_above_hull_meV_per_atom": 9, "magnetic_order": "none"}, "notes_on_the_results": {"notes": ["A polar vibration is so soft that the coupling depends on small errors in the forces. The lowest polar one lies at 23 cm⁻¹, and its kinetic energy is 47% Hg, 32% Cd and 21% Se. Adding (2.5 meV)² to the square of each vibration's energy changes the coupling by more than our limit of 8%.", "ε∞ is 7.79 and ε₀ is 13.1, and 1/ε∞ − 1/ε₀, as a mean over directions, is 0.0522. The longitudinal polar modes that screen most lie between 3 and 25 meV. One mean stands for them only roughly. Of all this, only ε∞ counts as a value.", "Electrons, at Γ: the conductivity mass is 0.057, and α uses ⟨√m⟩² = 0.057. Summed over the polar modes, α is 0.37, and with a mean phonon of 17 meV the length √(ħ/2mω) is 62.5 Å. The polaron is bound by 6.5 meV, and its mass is 0.060. None of these numbers for the electrons counts as a value, since they rest on that soft vibration.", "Holes, at Γ: the conductivity mass is 0.75, and α uses ⟨√m⟩² = 0.60, over 3 bands. Summed over the polar modes, α is 1.22, and with a mean phonon of 17 meV the length √(ħ/2mω) is 19.2 Å. The polaron is bound by 21.3 meV, and its mass is 0.95. By direction and band, the masses run from about 0.054 to 2.5 or more, so one mass stands for them only roughly. None of these numbers for the holes counts as a value, since they rest on that soft vibration.", "With so narrow a calculated gap, ε∞ and a light band's mass can be far off, and the polarons' values with them."]}, "run_times": {"this_property": ["r²SCAN+rVV10 finite-difference Γ-point phonons with their ground state (8 atoms, 256 k-points): 51 s on 16 vCPUs (AMD EPYC).", "r²SCAN DFPT permittivity and Born charges with their ground state (8 atoms, 256 k-points, 256-point k-mesh for the density and further k-points of its own for the field's response): 45 s on 16 vCPUs (Intel Xeon).", "r²SCAN+rVV10 single point with band energies (8 atoms, 5×5×5 k-mesh, bands at 49 k-points): 14 s on 4 vCPUs (AMD EPYC).", "Together these used 27 vCPU-minutes."]}}